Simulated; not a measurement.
{"formula": "Zr2NbZn", "space_group": "P4/mmm", "property": "electric field gradients and quadrupole couplings", "method": {"name": "r²SCAN", "program": "dft", "known_error": "In our tests on 74 crystals, 83 quadrupole couplings of various elements lay typically 10% from the measured ones, and within 25% four times in five, though small ones can be far off."}, "notes": ["The gradients are for atoms at rest. Vzz is the tensor's principal value of largest size. A coupling is the size of eQVzz/h, for the isotope's tabulated quadrupole moment Q (Stone, IAEA, INDC(NDS)-0833, 2021)."], "caution": "Some of these results are doubtful; see the notes after them.", "values": {"sites": {"Zr": {"Vzz_1e21_V_per_m2": 5.85, "asymmetry": 0.0, "isotope": "91Zr", "quadrupole_coupling_size_MHz": 24.9, "highest_NQR_line_MHz": 7.47}, "Nb": {"Vzz_1e21_V_per_m2": 6.8, "asymmetry": 0.0, "Vzz_axis": "along c (towards a neighbouring Zn)", "isotope": "93Nb", "quadrupole_coupling_size_MHz": 52.6, "highest_NQR_line_MHz": 8.77}, "Zn": {"Vzz_1e21_V_per_m2": -2.47, "asymmetry": 0.0, "isotope": "67Zn", "quadrupole_coupling_size_MHz": 7.29, "highest_NQR_line_MHz": 2.19}}}, "structure": {"cell": {"a": 3.464, "c": 6.461}, "sites": [["Zr", "2g", 0, 0, 0.2509], ["Nb", "1c", 0.5, 0.5, 0], ["Zn", "1d", 0.5, 0.5, 0.5]], "relaxed_in": "r²SCAN", "starting_structure": "a calculated one from the Alexandria database"}, "ground_state": {"method": "r²SCAN", "program": "dft", "energy_above_hull_meV_per_atom": 55, "magnetic_order": "none"}, "notes_on_the_results": {"notes": ["By Löwdin's projections, Nb's d orbitals hold 4.54 electrons, and dxy + dx²−y² − (dxz + dyz)/2 − dz² is −0.06, with z along the axis of Vzz. These counts move charge from anions to cations, so they compare only between sites with like neighbours, and to about 0.03 electron. A positive imbalance makes Vzz more positive, but uneven p orbitals, which aren't counted, often outweigh it.", "At Zr and Zn, a coarser mesh of k-points may change the gradient by up to a quarter, or by 0.04 × 10²¹ V/m² where it is small."]}, "run_times": {"this_property": ["r²SCAN single point with electric field gradients (4 atoms, 12,288 k-points): 12 s on 16 vCPUs (AMD EPYC).", "r²SCAN single point with electric field gradients (4 atoms, 5,202 k-points): 18 s on 4 vCPUs (AMD EPYC).", "r²SCAN single point (4 atoms, 2,700 k-points): 19 s on 4 vCPUs (AMD EPYC).", "Together these used 5.7 vCPU-minutes."]}}